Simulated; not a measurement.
{"defect": "a dangling bond on Ga, backed by three N", "passivant": "Cl", "place": "0.6 Å into the GaN from interface 1, GaN(1-100) under SiO₂", "stack": "SiO₂ on GaN(1-100)", "series": ["one dangling bond's passivants (at H161, a dangling bond on Ga, backed by three N) in a stack of SiO₂ on GaN(1-100), by the passivant"], "model": "The clean cell has 269 atoms and is 12.7 × 10.4 Å in the plane. It repeats 13 Å of GaN and 12 Å of amorphous SiO₂, with no vacuum. In the plane the GaN has r²SCAN's lattice constant (a = 3.184 Å). The film is one small, fully bonded network of about 2.2 g/cm³, which stands in for the glass. Each face has seven Ga–O and seven N–Si bonds to the film. The cell is one of 48 networks that were annealed by switching bonds under a model of springs, with four H atoms on chosen sorts of site. The learned potential PET-MAD relaxed the lowest, and r²SCAN chose among eight for a low energy, a clean gap, a small field in the channel and a usual density. The cell was aged until 47 anneals and pushes with PET-MAD proposed nothing that r²SCAN put 0.01 eV lower. r²SCAN then relaxed its atoms and its period. A real interface has many local structures, and this is only one.", "method": "Plane-wave PAW DFT in our DFT code, with waves that fade out about a cutoff of 510 eV and end at 561, the one k-point (¼, ¼, ¼) and 0.01 eV of Gaussian smearing. The meta-GGA r²SCAN and the screened hybrid HSE06 each relaxed all the atoms, at a fixed lattice. The learned potential PET-MAD, which knows no charge, relaxed 12 starts of the bare defect and 40 with the passivant, and proposed their forms. Rough neutral single points, and then the relaxed states' orbitals, suggested which charges could be stable with the Fermi level between about -0.9 and 4.8 eV on HSE06's scale below. No charge past ±4 was tried, nor past ±2 in a cell that differs from the clean one only by an O atom or an added H. r²SCAN relaxed the likeliest forms, and any that were built by rule, with the charge +1, 0 or −1 when bare and +4, +3, +2, +1 or 0 with the passivant. In each charge that the passivated one held, it also relaxed any new form among the lowest two that another learned potential found from those forms and 32 or more distortions. For the passivated defect that search had two rounds, whose starts and forms are counted together, repeats included. The second had more and other distortions, and handed up to twice as many forms to r²SCAN. HSE06 relaxed the lowest of them, and further starts. Each charge's lowest state was then solved again with a free spin and a search for lower electronic states. A charge counts only if it stays at the defect, and its periodic images are removed by this study's own solution of Komsa and Pasquarello's model for layered dielectrics. The single points are only of the charges that HSE06 holds. So small a cell can't show a shallow level. A layer's band edges are calculated apart, in the same functional on a k-mesh, and lined up by the potential at its inner atoms. They are the bulk material's, and lack a thin layer's confinement, though a monolayer's are those of the lone sheet. A crystal's have r²SCAN's shift from spin–orbit coupling, which nothing else has, and a glass's lie in the tails of its bands. No energy has vibrations or temperature.", "known_errors": "Against 10 measured activation energies of H₂'s reaction with dangling bonds and of the H's loss, with zero-point terms, HSE06 was 0.35 eV off on average (16% of their size). That missed our marks, but beat predicting no change between like cases. The others' mean misses were: HISS 0.36 eV (17%), r²SCAN 0.39 eV (18%). At the Si and Ge of a channel, its barriers counted from H₂ in the gas were on average 0.33 eV too low (21%), and its energies to free an H atom 0.48 eV too high (18%). Some of the measured barriers count from H₂ dissolved in the oxide, which could move that first error by 0.1 eV (6%) either way. Those are all in Si, SiGe, SiC or SiO₂, and no other material's, passivant's or step's energy was checked. r²SCAN's anharmonic X–H stretches were on average 2.6% from 12 measured ones, some of them on free surfaces. That failed our check, as it did no better between like cases than predicting no change. Against 10 measured levels of dangling bonds at Si and SiC under SiO₂, HSE06 was 0.58 eV off on average (28% of the gap). That failed our check, as it did no better between like cases than predicting no change. On Si its +1/0 levels were on average 0.31 eV too low (28%), and its 0/−1 levels 0.13 eV too high (12%). On SiC those of a C adatom over a second-layer C, which may not be the measured centre, were 2.01 eV too high (62%). On the hollow site, which was tried afterwards, its +1/0 level was 0.43 eV too low (13%), and its 0/−1 level 0.92 eV too high (28%). Against 46 measured levels of main-group defects in bulk crystals, placed in the middle of such stacks' channels, HSE06 gave a value for 43, and was 0.13 eV off on average (7% of the gap). That missed our marks, but beat predicting no change between like cases. Against 24 measured levels of transition metals placed likewise, HSE06 was 0.18 eV off on average (13% of the gap). That passed our check. Against 9 measured levels in insulators, which are less surely assigned, HSE06 gave a value for 7, and was 0.54 eV off on average (8% of the insulator's calculated gap), mostly too low. That missed our marks, but beat predicting no change between like cases. Against 36 measured valence offsets at insulators, HSE06 was 0.73 eV off on average (36% of their size), mostly too low. That missed our marks, but beat predicting no change between like cases. HSE06's isotropic hyperfine couplings were a median of 22% from 9 measured ones. That missed our marks, but beat predicting no change between like cases. A 4×4 k-mesh moved r²SCAN's formation energies of seven defects by up to 0.03 eV (about 1%) in a stack on Si that is 12 Å wide, and a Si vacancy's by 0.18 eV (about 5%) in one of 11 Å. The search for forms had one round unless the method says two, and it can miss a lower one, above all in a glass. After one round, a harder search put some charge over 0.1 eV lower in r²SCAN in 18 of 70 random defects, by 0.55 eV on average (19% of those formation energies) and up to 1.3. After two, a third round did so in 8 of 50 others, by 0.47 eV on average (23% of those formation energies) and up to 1.0. A state with fewer than two unpaired electrons had our DFT code's light search for lower electronic states, and its standard one lowered none of 180 such states. In 139 defects, VASP's r²SCAN levels on the same structures differed by 0.02 eV on average (0.8% of the first layer's HSE06 gap). In 73 cases drawn at random, a wider search from another seed found a passivated form over 0.1 eV lower in r²SCAN for 21, by up to 3.44 eV (74% of its binding energy). In 69 cases, VASP's r²SCAN binding energy on the same structures differed by 0.03 eV on average (0.5%).", "notes": ["The stack was built round an H atom at this site, so a larger passivant may have less room than one that was there as the insulator grew.", "In each charge the search preferred forms in which the passivant stays as a cap on that atom. One with other bonds can be lower.", "In HSE06 the passivant isn't only a cap, as it also bonds to other atoms: in charge +2, O222. Such a charge's energies aren't those of one bond.", "Bare: At a level outside the gap of GaN, one of the two charges would in time give its carrier to those bands. It stays at the defect here, since this thin cell's gap is wider or its own atoms hold it.", "With the passivant: The defect may have further levels in its own layer's wider gap, since a charge whose orbital lies in the bands of GaN can't be kept on it here.", "With the passivant: In charge +2 it lies 0.4 Å into the amorphous SiO₂ from interface 1, GaN(1-100) under SiO₂."], "conventions": "Edges, levels and orbitals count from each functional's own valence edge of GaN, where that layer comes nearest to the bare defect. A built-in field makes that edge vary with depth, which moves any energy that changes the charge. A binding energy is what it takes to remove the passivant, and a reaction energy is negative where passivation gives energy off. An energy at an edge or at mid-gap has the Fermi level there in GaN, and each defect in its lowest held charge. Atoms keep their numbers in the clean stack, added ones follow those, and z runs across the layers. Each near atom is at its periodic image nearest the defect, so a bond may cross the cell's edge. An IAO charge is an atom's charge in our DFT code's intrinsic atomic orbitals.", "band_edges_eV": {"HSE06": {"GaN": {"valence": 0.0, "conduction": 3.21}, "amorphous SiO₂": {"valence": -0.89, "conduction": 6.58}}, "HISS": {"GaN": {"valence": 0.0, "conduction": 4.06}, "amorphous SiO₂": {"valence": -1.15, "conduction": 7.39}}, "TASK": {"GaN": {"valence": 0.0, "conduction": 3.11}, "amorphous SiO₂": {"valence": -0.74, "conduction": 7.75}}, "r²SCAN": {"GaN": {"valence": 0.0, "conduction": 2.36}, "amorphous SiO₂": {"valence": -0.61, "conduction": 5.75}}, "G₀W₀ from HSE06, in the bulk crystal, on HSE06's scale, with no like correction to the defect's levels": {"known_error": "G₀W₀'s edges aren't shown to be better than the hybrids'. It has no vertex terms or vibrations, its gap of Si is 1.41 eV, or 26% over the 1.12 measured at room temperature, and a start from r²SCAN made seven crystals' gaps 6 to 15% narrower.", "GaN": {"valence": -0.8, "conduction": 3.11}}}, "binding_energy_eV": {"against a free Cl atom": {"with both in charge +1": {"HSE06": 0.27, "HISS": 0.22, "r²SCAN": 0.68}, "with both in charge 0": {"HSE06": 2.91, "HISS": 3.06, "r²SCAN": 3.07}, "at the valence edge": {"HSE06": 0.51, "HISS": 0.86, "r²SCAN": 0.9}, "at mid-gap": {"HSE06": 1.66, "HISS": 1.81, "r²SCAN": 2.08}, "at the conduction edge": {"HSE06": 2.91, "HISS": 3.06, "r²SCAN": 3.07}}}, "reaction_energy_at_mid-gap_eV": {"exchanging atoms with Cl₂ molecules": {"HSE06": -0.36, "HISS": -0.6, "r²SCAN": -0.79}, "from HCl, giving off 1/2 H₂": {"HSE06": 0.62, "HISS": 0.42, "r²SCAN": 0.18}}, "effect on the gap of GaN": {"bare, it has a deep level in the gap; with the passivant, it has a deep level in the gap": ["HSE06", "HISS"], "bare, it has a deep level in the gap; with the passivant, it is neutral across the gap": ["TASK", "r²SCAN"]}, "lowest_held_charges_as_the_Fermi_level_rises_through_that_gap": {"bare": {"HSE06": ["+1", "0"], "HISS": ["+1", "0"], "TASK": ["+1", "0"], "r²SCAN": ["+1", "0"]}, "passivated": {"HSE06": ["+2", "0"], "HISS": ["+2", "0"], "TASK": ["0"], "r²SCAN": ["0"]}}, "charge_transition_levels_eV": {"bare": {"+1/0": {"HSE06": 2.85, "HISS": 3.28, "TASK": 2.35, "r²SCAN": 2.17}, "0/−1": {"HSE06": 3.74, "HISS": 4.31, "TASK": 3.61, "r²SCAN": 3.12}}, "passivated": {"+2/+1, which are never the lowest together in HSE06": {"HSE06": 0.24, "HISS": 0.64, "TASK": -0.29, "r²SCAN": -0.53}, "+2/0": {"HSE06": 0.23, "HISS": 0.54, "TASK": -0.35, "r²SCAN": -0.37}, "+1/0, which are never the lowest together in HSE06": {"HSE06": 0.21, "HISS": 0.44, "TASK": -0.42, "r²SCAN": -0.22}}}, "agreement_of_the_functionals": {"spread_of_the_binding_energy_at_mid-gap": "0.42 eV, or 25% of HSE06's binding energy", "all_give_the_reaction_with_the_elements_one_sign": true}, "bare_at_mid-gap_in_HSE06": [{"charge": "+1", "net_spin_moment_mu_B": 0, "atoms": [{"atom": "Ga149", "bonds_angstrom": {"N132": 1.862, "N139": 1.863, "N151": 1.883}, "bond_angles_degrees": [115.7, 116.4, 116.6], "iao_charge": 0.99, "iao_charge_in_the_clean_stack": 0.64}], "largest_move_of_a_host_atom_angstrom": {"within 5 Å": 0.35, "beyond": 0.14}, "localised_orbitals": [{"eV": 3.97, "spin": "both", "filling": 0.0, "share_on_the_near_atoms": 0.45, "largest_shares": {"Ga149": 0.25, "N132": 0.04, "N139": 0.04}}], "included_correction_for_periodic_images_eV": 0.13}], "passivated_in_HSE06": [{"charge": "+2", "net_spin_moment_mu_B": 0, "atoms": [{"atom": "Cl270", "bonds_angstrom": {"O222": 1.649, "Ga149": 2.552}, "bond_angles_degrees": [113.6], "iao_charge": 0.43}, {"atom": "Ga149", "bonds_angstrom": {"N139": 1.893, "N132": 1.903, "N151": 1.978, "Cl270": 2.552}, "bond_angles_degrees": [99.1, 107.5, 110.1, 111.2, 113.9, 114.1], "iao_charge": 0.86, "iao_charge_in_the_clean_stack": 0.64}, {"atom": "Si169", "bonds_angstrom": {"O258": 1.579, "O221": 1.619, "O260": 1.762, "N155": 1.816}, "bond_angles_degrees": [94.6, 97.7, 107.2, 107.9, 122.4, 128.0], "iao_charge": 1.74, "iao_charge_in_the_clean_stack": 1.72}, {"atom": "O222", "bonds_angstrom": {"Cl270": 1.649, "Si178": 1.696}, "bond_angles_degrees": [112.4], "iao_charge": -0.64, "iao_charge_in_the_clean_stack": -0.89}], "new_bonds_angstrom": {"Ga149–Cl270": 2.55, "Si169–O260": 1.76, "O222–Cl270": 1.65}, "broken_bonds_angstrom": {"Si169–O222": 3.7}, "largest_move_of_a_host_atom_angstrom": {"within 5 Å": 1.09, "beyond": 0.46}, "localised_orbitals": [{"eV": 3.06, "spin": "both", "filling": 0.0, "share_on_the_near_atoms": 0.79, "largest_shares": {"Cl270": 0.32, "O222": 0.2, "Ga149": 0.09, "N132": 0.05}}, {"eV": 3.98, "spin": "both", "filling": 0.0, "share_on_the_near_atoms": 0.44, "largest_shares": {"Ga149": 0.16, "Cl270": 0.09, "N139": 0.05, "N151": 0.04}}], "included_correction_for_periodic_images_eV": 0.56}, {"charge": "+1", "net_spin_moment_mu_B": 1, "atoms": [{"atom": "Cl270", "bonds_angstrom": {"Ga149": 2.29}, "iao_charge": 0.12}, {"atom": "Ga149", "bonds_angstrom": {"N139": 1.904, "N132": 1.912, "N151": 1.933, "Cl270": 2.29}, "bond_angles_degrees": [97.1, 101.6, 111.7, 112.0, 112.3, 121.1], "iao_charge": 0.82, "iao_charge_in_the_clean_stack": 0.64}, {"atom": "O222", "bonds_angstrom": {"Si178": 1.698, "Si169": 1.708}, "bond_angles_degrees": [129.2], "iao_charge": -0.75, "iao_charge_in_the_clean_stack": -0.89}], "new_bonds_angstrom": {"Ga149–Cl270": 2.29}, "largest_move_of_a_host_atom_angstrom": {"within 5 Å": 0.18, "beyond": 0.09}, "hirshfeld_spins": {"Cl270": 0.53, "O222": 0.3}, "hyperfine_couplings_MHz": [{"atom": "Cl270", "isotope": "Cl-35", "isotropic": 73.0, "principal_values": [-39.2, -36.8, 295.0]}, {"atom": "O222", "isotope": "O-17", "isotropic": -152.6, "principal_values": [-264.0, -97.2, -96.7]}, {"atom": "Ga149", "isotope": "Ga-69", "isotropic": -38.0, "principal_values": [-40.5, -39.2, -34.4]}, {"atom": "O244", "isotope": "O-17", "isotropic": -16.4, "principal_values": [-29.5, -9.9, -9.8]}], "localised_orbitals": [{"eV": 1.02, "spin": "down", "filling": 0.0, "share_on_the_near_atoms": 0.92, "largest_shares": {"Cl270": 0.52, "O222": 0.28}}], "included_correction_for_periodic_images_eV": 0.14}, {"charge": "0", "net_spin_moment_mu_B": 0, "atoms": [{"atom": "Cl270", "bonds_angstrom": {"Ga149": 2.147}, "iao_charge": -0.22}, {"atom": "Ga149", "bonds_angstrom": {"N139": 1.934, "N132": 1.941, "N151": 1.954, "Cl270": 2.147}, "bond_angles_degrees": [94.5, 104.6, 109.5, 109.9, 111.9, 125.4], "iao_charge": 0.8, "iao_charge_in_the_clean_stack": 0.64}], "new_bonds_angstrom": {"Ga149–Cl270": 2.15}, "largest_move_of_a_host_atom_angstrom": {"within 5 Å": 0.41, "beyond": 0.15}, "localised_orbitals": [{"eV": -0.14, "spin": "both", "filling": 1.0, "share_on_the_near_atoms": 0.76, "largest_shares": {"Cl270": 0.43, "O222": 0.11, "O200": 0.09, "N132": 0.07}}], "included_correction_for_periodic_images_eV": 0.0, "near_atoms_angstrom": {"Cl270": [-0.33, -0.24, 0.99], "Ga149": [0.33, 0.24, -0.99], "N132": [-1.24, -0.48, -1.86], "N151": [0.36, 2.2, -1.04], "N139": [1.92, -0.46, -1.84], "Ga145": [-2.81, 0.14, -0.87], "Si172": [0.34, 2.88, 0.6], "O244": [-1.08, 2.47, 1.25], "Ga131": [-1.17, -2.4, -1.55], "O222": [1.48, -1.65, 2.24], "O200": [-3.14, -0.79, 0.65], "Si169": [1.12, -2.97, 1.33], "Ga137": [1.99, -2.41, -1.74], "Ga129": [-1.22, 2.83, -1.94], "Ga150": [3.56, 0.1, -0.92], "Ga113": [-1.23, 0.17, -3.68], "Ga133": [1.98, 2.8, -1.91], "O237": [0.3, -0.23, 4.08], "Ga114": [1.96, 0.17, -3.68]}}], "higher_forms_with_the_passivant": {"charge +2": {"r²SCAN": [{"eV_higher": 0.39, "net_spin_moment_mu_B": 0, "new_bonds_angstrom": {"Ga149–Cl270": 2.61, "O222–Cl270": 1.73}}]}, "charge +1": {"r²SCAN": [{"eV_higher": 0.43, "net_spin_moment_mu_B": 1, "new_bonds_angstrom": {"Ga149–Cl270": 2.16, "Si169–O260": 1.77}, "broken_bonds_angstrom": {"Si169–O222": 4.31}}]}}, "charges_tried_and_not_held_with_the_passivant": {"r²SCAN": {"+4": "a hole lay in the stack's own filled states, wholly or in part", "+3": "a hole lay in the stack's own filled states, wholly or in part"}}, "run_times": ["r²SCAN relaxation in our DFT code, 4 runs (268 to 269 atoms): 61 to 279 s each on 16 vCPUs (AMD EPYC).", "search of the defect's forms with the learned potential PET-MAD, 3 runs (268 to 269 atoms): 145 to 241 s each on 16 vCPUs (AMD EPYC).", "r²SCAN single point with a search for lower states in our DFT code, 4 runs (268 to 269 atoms): 144 to 192 s each on 16 vCPUs (AMD EPYC).", "r²SCAN rough single points on the proposed forms in our DFT code, 3 runs (268 to 269 atoms): 25 to 171 s each on 16 vCPUs (AMD EPYC, AMD EPYC 9755).", "HSE06 relaxation in our DFT code (269 atoms): 459 s on 16 vCPUs (AMD EPYC).", "HSE06 single point with a search for lower states in our DFT code, 4 runs (268 to 269 atoms): 39 to 48 s each on one H200.", "HSE06 relaxation in our DFT code, 3 runs (268 atoms): 18 to 22 s each on one H200.", "HISS single point with a search for lower states in our DFT code, 4 runs (268 to 269 atoms): 54 to 90 s each on one H200.", "TASK single point with a search for lower states in our DFT code, 4 runs (268 to 269 atoms): 142 to 377 s each on 16 vCPUs (AMD EPYC).", "r²SCAN relaxation in our DFT code, 22 runs (269 atoms): 12 to 37 s each on one H100.", "relaxations with a learned potential, and not DFT, 6 runs (269 atoms): 6 to 14 s each on one shared H100.", "r²SCAN single point with a search for lower states in our DFT code, 4 runs (269 atoms): 13 to 16 s each on one H100.", "HSE06 relaxation in our DFT code, 3 runs (269 atoms): 17 to 36 s each on one H100.", "HSE06 single point with a search for lower states in our DFT code, 3 runs (269 atoms): 44 to 51 s each on one H100.", "HISS single point with a search for lower states in our DFT code, 3 runs (269 atoms): 58 to 67 s each on one H100.", "TASK single point with a search for lower states in our DFT code, 3 runs (269 atoms): 13 to 16 s each on one H100."]}